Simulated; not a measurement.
{"formula": "Ca2PtGe", "space_group": "P2_1/m", "property": "relaxed structure and formation energy", "method": {"name": "r²SCAN", "program": "our DFT code", "known_error": "On alloys and other crystals with few anions or none in our tests, it missed measured formation enthalpies by 0.05 eV per atom and volumes by 1.5% on average. Its competing phases and elements may have used any of our builds. Put on one zero, their energies agreed within 0.13 meV per atom in nine of ten, but about one magnetic run in fifty ended in another state."}, "notes": ["A learned potential took the relaxation's first steps, and DFT finished it. No distortion of lower symmetry was looked for, except any that an order of spins or orbitals brings, so the crystal may be unstable against one.", "The values with spin–orbit coupling rest on a further run, with no atom moved. All the others leave it out. In our tests on six compounds, our DFT code and VASP differed by 0.01 eV per atom on average in the coupling's effect on the formation energy.", "The hull is built from a list of measured and predicted phases of these elements, in the same method. Most of those were relaxed by a learned potential and then loosely by DFT, which in a few left the potential's cell as it was.", "In our tests the cohesive energies of 22 transition metals missed by 0.4 eV per atom on average, and a compound carries its elements' errors in proportion.", "The states at the Fermi level are averaged over about 0.1 eV.", "A label such as Ca1 counts that element's sites, in the structure's order.", "The formation energy is relative to fcc Ca, fcc Pt and diamond Ge.", "Our list of phases has no other structure of this formula, so none was compared."], "values": {"formation_energy_eV_per_atom": -0.872, "energy_above_hull_meV_per_atom": 58, "cohesive_energy_eV_per_atom": 4.3, "band_gap_eV": 0.0, "states_at_fermi_level_per_eV_per_atom": 0.31, "unenhanced_sommerfeld_coefficient_mJ_per_K2_per_mol_of_atoms": 0.72, "density_g_per_cm3": 5.83, "volume_Å3_per_atom": 24.79, "magnetic_order": "none", "formation_energy_with_spin_orbit_eV_per_atom": -0.851, "band_gap_with_spin_orbit_eV": 0.0, "states_at_fermi_level_with_spin_orbit_per_eV_per_atom": 0.33, "dimensions_of_bonding": 3, "is_polar": false, "nearest_neighbours_Å": {"Pt–Ge": 2.47, "Ca–Pt": 2.91, "Ca–Ge": 2.95}, "neighbours": {"Ca1": "3 Pt (1 at 2.91 and 2 at 3.28 Å), 4 Ge (1 at 2.95, 1 at 3.04 and 2 at 3.30 Å) and 6 Ca (2 at 3.56, 2 at 3.78 and 2 at 3.88 Å)", "Ca2": "3 Ge (1 at 2.97 and 2 at 3.29 Å), 4 Pt (2 at 2.98 and 2 at 3.31 Å) and 6 Ca (4 at 3.73 and 2 at 3.78 Å)", "Pt": "2 Ge at 2.47 Å (131° apart) and 7 Ca at 2.91 to 3.31 Å", "Ge": "2 Pt at 2.47 Å (131° apart) and 7 Ca at 2.95 to 3.30 Å"}, "lowest_mixture_of_other_formulas": [{"formula": "Ca3Pt2Ge2", "space_group": "Pbcm", "share_of_atoms": 0.467, "formation_energy_eV_per_atom": -0.984, "structure_is_from": "Alexandria"}, {"formula": "Ca10Pt7Ge3", "space_group": "P6_3/mcm", "share_of_atoms": 0.333, "formation_energy_eV_per_atom": -0.977}, {"formula": "Ca2Ge", "space_group": "Pnma", "share_of_atoms": 0.2, "formation_energy_eV_per_atom": -0.723, "structure_is_from": "the Materials Project"}], "energy_above_that_mixture_meV_per_atom": 58}, "structure": {"cell": {"a": 5.44, "b": 4.502, "c": 8.289, "beta": 102.33}, "sites": [["Ca", "2e", 0.2067, 0.25, 0.4283], ["Ca", "2e", 0.7254, 0.25, 0.9258], ["Pt", "2e", 0.1761, 0.25, 0.7746], ["Ge", "2e", 0.6647, 0.25, 0.2736]], "relaxed_in": "r²SCAN", "before_relaxation": {"source": "a calculated one from the Alexandria database", "space_group": "P2_1/m", "cell": {"a": 5.58, "b": 4.412, "c": 8.398, "beta": 103.84}, "sites": [["Ca", "2e", 0.2046, 0.25, 0.425], ["Ca", "2e", 0.7248, 0.25, 0.9302], ["Pt", "2e", 0.1696, 0.25, 0.7766], ["Ge", "2e", 0.6554, 0.25, 0.2783]]}}, "notes_on_the_results": {"notes": ["No moments survive from a start with parallel spins."]}, "run_times": {"relaxation_and_ground_state": ["The learned potential PET-MAD, first guess at the structure, which DFT may not use (8 atoms): 10 s on 4 vCPUs (AMD EPYC).", "Our DFT code, r²SCAN single point, 3 runs (8 atoms): from 16 s (48 k-points, spin-polarised) to 25 s (168 k-points, spin-polarised, light settings) on 4 vCPUs (AMD EPYC), summing to 57 s.", "Our DFT code, r²SCAN single point (8 atoms, 432 k-points): 10 s on 16 vCPUs (AMD EPYC).", "Our DFT code, r²SCAN relaxation (8 atoms, 210 k-points, 9 steps): 22 s on 16 vCPUs (AMD EPYC).", "Our DFT code, r²SCAN single point with band energies (8 atoms, 240 k-points, bands at 333 k-points): 13 s on 16 vCPUs (AMD EPYC).", "Our DFT code, r²SCAN single point with density of states (8 atoms, 96 k-points, 768-point k-mesh for the density of states): 10 s on 16 vCPUs (AMD EPYC).", "Our DFT code, r²SCAN+SOC single point with density of states (8 atoms, 96 k-points, 768-point k-mesh for the density of states): 41 s on 16 vCPUs (AMD EPYC).", "Together these used 30 vCPU-minutes."]}}